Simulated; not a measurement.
{"formula": "NiTiO3", "space_group": "R-3", "property": "relaxed structure and ground state", "method": {"name": "BLYP", "program": "dft", "in_general": "The crystal is relaxed with density functional theory in a plane-wave PAW code, using BLYP, a GGA functional, with spin. DFT starts from a learned potential's guess (PET-MAD or PET-OMat) where that lies near the starting structure, and from the starting structure too where the guess goes far. A few collinear magnetic orders are tried wherever a moment survives, and the relaxation keeps the starting symmetry unless such an order lowers it. All this is at 0 K, for perfectly ordered crystals, without zero-point energy, spin–orbit coupling, a Hubbard U or long-range dispersion forces."}, "values": {"volume_Å3_per_atom": 10.57, "density_g_per_cm3": 4.86, "formation_energy_eV_per_atom": -2.203, "band_gap_eV": 1.29, "least_direct_gap_eV": 1.31, "magnetic_order": "antiferromagnetic", "net_spin_moment_μB_per_formula_unit": 0.0, "largest_atomic_spin_moment_μB": 1.51}, "structure": {"cell": {"a": 5.107, "c": 14.04}, "sites": [["Ni", "6c", 0, 0, 0.1514], ["Ti", "6c", 0, 0, 0.3581], ["O", "18f", 0.0147, 0.6986, 0.2529]], "relaxed_in": "BLYP", "starting_structure": "a measured one from the Crystallography Open Database", "before_relaxation": {"space_group": "R-3", "cell": {"a": 5.032, "c": 13.792}, "sites": [["Ni", "6c", 0, 0, 0.1494], ["Ti", "6c", 0, 0, 0.3555], ["O", "18f", 0.0178, 0.7027, 0.2545]]}}, "measured": ["Measured at an unlisted temperature: a = 5.032 Å and c = 13.792 Å (Liferovich and Mitchell, Physics and Chemistry of Minerals, 2005; COD 9007389). The relaxed volume is 4.9% larger. In the measured cell, the relaxed fractional coordinates put every atom within 0.04 Å of its measured place."], "notes_on_the_results": {"notes": ["Relaxed NiTiO₃: space group R-3, 10 atoms in the primitive cell, 10.57 Å³ per atom, 4.86 g/cm³", "Neighbours: Ni has 6 O (3 at 2.08 and 3 at 2.13 Å) [NiO₆ octahedron, angles 80 to 99°]. Ti has 6 O (3 at 1.88 and 3 at 2.16 Å) [TiO₆ octahedron, uneven bonds, angles 78 to 104°]. O has 2 Ti at 1.88 and 2.16 Å and 2 Ni at 2.08 and 2.13 Å. The shortest Ni–Ti distance is 2.90 Å, Ni–Ni 2.98 Å and Ti–Ti 3.03 Å.", "Formation energy: −2.203 eV per atom, from ferromagnetic fcc Ni (space group Fm-3m), hcp Ti (space group P6_3/mmc) and O₂ molecules.", "Magnetism: antiferromagnetic, with no net moment. Spins are opposed in all of the Ni–Ni pairs at 2.98 Å and in all at 4.25 Å. The spins form alternating (012) layers, 1.5 to 2.3 Å apart. The moments within atomic spheres, whose radii are about 0.4 of each atom's shortest bond and so grow with it, are Ni ±1.51 μB.", "This is the lowest state found from nine collinear starts. On the structure relaxed from parallel spins, rougher runs with fewer k-points give the states these energies in meV per Ni, by the share of Ni–Ni pairs that are opposed: this order (all at 2.98 Å and all at 4.23 Å), −10.2; all at 2.98 Å and none at 4.23 Å, −10.0; none at 2.98 Å and all at 4.23 Å, −9.4; 2/3 at 2.98 Å and none at 4.23 Å, −8.4; parallel, 0. With each relaxed and with the full k-points, this state lies 11.0 meV per Ni below parallel spins. The list leaves out further states, from −6.5 up.", "Band gap (BLYP): 1.29 eV, indirect, from a point near k = (0.16, 0.35, 0.58) to the zone-boundary point k = (0, 0.5, 1). At their nearest, the two edges' k-points lie 0.29 Å⁻¹ apart. The least direct gap is 1.31 eV, at the zone-boundary point k = (0, 0.5, 1). Here k is in the reciprocal axes of the conventional cell."]}, "run_times": {"this_calculation": ["BLYP single point, 12 runs: from 2 s (10 atoms, 4×4×4 k-mesh, light settings) to 42 s (10 atoms, 432 k-points, spin-polarised) on 4 vCPUs (Intel Xeon), summing to 3.4 min.", "BLYP relaxation, 2 runs (10 atoms, 98 k-points, spin-polarised): 1.9 min (7 steps) and 2.1 min (8 steps) on 4 vCPUs (Intel Xeon).", "BLYP single point with band energies (10 atoms, 432 k-points, bands at 91 k-points, spin-polarised): 15 s on 16 vCPUs (Intel Xeon).", "BLYP single point with band energies, 2 runs (10 atoms, 432 k-points, spin-polarised): 83 s (bands at 15 k-points) and 93 s (bands at 22 k-points) on 4 vCPUs (Intel Xeon).", "Together these used 45 vCPU-minutes."]}}